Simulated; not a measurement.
{"material": "amorphous Fe₇₆B₁₄Co₁₀", "nominal_atomic_percent": {"B": 14.0, "Co": 10.0, "Fe": 76.0}, "how_its_cells_were_made": "The learned potential PET-OMat-S 1.0 cooled 4 melts of about 100 atoms (starting temperature 2500 to 2700 K) at 69 to 76 K/ps, with its pressure corrected to DFT's, to 45% of their starting temperature, and then to 300 K in a few ps. VASP, in r²SCAN at one k-point, with collinear spin from a ferromagnetic start, then relaxed each glass's atoms and volume at 0 K. So fast a quench leaves more disorder than a real glass has, and the composition may really crystallise or unmix.", "cell": "Number 1 of 4. One cell's values scatter about the glass's.", "atoms_in_the_cell": {"B": 14, "Co": 10, "Fe": 76}, "structure": {"method": "A learned potential's quench, relaxed in r²SCAN by VASP.", "cubic_cell_side_angstrom": 10.307, "positions_angstrom": {"B": [[7.67, 1.16, 4.59], [1.7, 6.94, 1.63], [4.16, 1.0, 5.57], [2.65, 4.54, 9.17], [4.34, 8.66, 0.33], [7.78, 1.43, 1.72], [2.36, 1.72, 9.31], [3.43, 3.25, 2.17], [7.78, 6.9, 5.37], [7.06, 1.49, 6.29], [5.62, 7.24, 7.78], [2.53, 8.99, 7.02], [8.49, 3.23, 9.63], [0.64, 8.28, 4.26]], "Co": [[7.8, 2.67, 3.27], [8.23, 9.75, 1.89], [2.63, 5.19, 5.98], [9.52, 5.49, 5.85], [6.24, 0.34, 0.54], [6.12, 8.39, 1.4], [9.43, 3.25, 1.18], [10.07, 1.6, 4.5], [8.38, 1.15, 10.17], [3.34, 8.57, 8.83]], "Fe": [[6.26, 0.61, 2.93], [8.32, 2.01, 7.94], [9.92, 1.21, 2.16], [3.77, 3.02, 6.29], [3.84, 6.49, 4.23], [2.08, 1.6, 5.15], [9.73, 4.08, 3.68], [2.01, 0.95, 1.0], [1.48, 10.24, 8.89], [3.25, 9.44, 5.08], [2.68, 5.17, 2.16], [7.46, 8.68, 4.22], [3.17, 3.91, 4.15], [4.14, 7.02, 1.76], [0.12, 5.47, 1.71], [2.46, 8.07, 3.21], [6.43, 4.55, 9.18], [6.36, 3.51, 7.01], [9.1, 6.73, 3.75], [7.98, 4.93, 2.36], [6.38, 6.58, 3.39], [6.98, 0.13, 8.14], [6.24, 2.16, 9.36], [9.53, 8.03, 5.95], [7.43, 4.85, 4.73], [7.13, 5.78, 7.05], [2.91, 0.81, 7.31], [3.65, 7.11, 6.98], [4.59, 1.99, 1.08], [4.32, 4.46, 0.42], [8.04, 9.0, 9.9], [1.38, 2.83, 2.89], [9.45, 4.05, 7.75], [8.51, 5.24, 10.27], [7.16, 6.92, 9.33], [8.62, 0.13, 6.08], [9.52, 9.8, 8.16], [5.01, 8.71, 3.63], [0.4, 4.53, 9.68], [5.7, 7.42, 5.62], [8.53, 2.92, 5.69], [3.98, 9.92, 1.91], [1.16, 5.95, 3.89], [6.0, 10.27, 5.29], [4.0, 0.38, 9.64], [4.05, 2.83, 8.84], [2.34, 6.32, 10.03], [1.55, 0.02, 3.28], [4.71, 6.71, 9.68], [1.23, 5.64, 7.74], [1.68, 7.4, 5.8], [0.18, 1.97, 9.53], [5.27, 1.41, 7.27], [5.37, 4.19, 2.83], [3.85, 1.52, 3.45], [9.26, 6.74, 8.03], [5.11, 4.95, 5.47], [6.91, 3.24, 1.01], [10.3, 7.2, 10.23], [0.84, 3.73, 5.6], [5.81, 2.53, 4.81], [0.14, 8.18, 2.25], [4.25, 4.99, 7.9], [5.76, 8.84, 9.17], [6.25, 5.8, 1.04], [1.82, 3.19, 7.86], [0.19, 1.62, 6.97], [2.12, 3.3, 0.43], [2.19, 8.74, 0.63], [1.1, 7.99, 8.21], [0.89, 9.81, 5.94], [7.4, 8.34, 7.1], [10.26, 9.78, 0.34], [9.53, 9.69, 3.89], [8.28, 7.29, 1.5], [4.72, 9.35, 7.06]]}}, "density": {"method": "The volume that VASP's r²SCAN gave after the learned potential's quench.", "known_error": "Against 31 measured amorphous metals it was 3% high on average, and its root-mean-square error in a change was 9%.", "g_per_cm3": 7.56}}